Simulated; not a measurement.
{"formula": "TiFe3Si2", "space_group": "P-3m1", "property": "Bader charges", "method": {"name": "r²SCAN, with Bader's analysis of the density", "program": "our DFT code", "known_error": "In our tests on over 100 crystals, our DFT code's and VASP's mean charges of an element differed by 0.01 e in the median, and by about 0.3 e at most, in perchlorates, where our DFT code's match a calculation with all the electrons."}, "notes": ["Sites are numbered by element in the order of the structure's list, and are given only where an element's atoms differ by 0.05 e or more.", "A Bader charge is not an oxidation state: in a salt it's usually smaller, and in an alloy it also counts how the atoms share the space.", "Our own script averages the atoms' charges, and gives any maximum of the density on a bond between two like atoms of a non-metal or metalloid to those atoms.", "The remaining notes are on the crystal's structure and ground state.", "r²SCAN puts the magnetic metals Cr, Fe and Co too low in energy beside many of their compounds, so one that has been made can seem unstable, most of all where that element is among its competing phases.", "In an intermetallic compound, boride, carbide or silicide of a transition metal, the gap in r²SCAN can be too wide as well as too narrow."], "structure": {"cell": {"a": 3.945, "c": 9.678}, "sites": [["Ti", "2d", "1/3", "2/3", 0.1697], ["Fe", "2c", 0, 0, 0.2576], ["Fe", "2d", "1/3", "2/3", 0.4227], ["Fe", "2d", "1/3", "2/3", 0.9155], ["Si", "1a", 0, 0, 0], ["Si", "1b", 0, 0, 0.5], ["Si", "2d", "1/3", "2/3", 0.6653]], "relaxed_in": "r²SCAN", "starting_structure": "a guess, made by putting other elements into another crystal's structure, and relaxing or resizing it with learned potentials"}, "values": {"mean_charges_e": {"Ti": 1.35, "Fe": -0.54, "Si": 0.14}, "charges_of_unlike_sites_e": {"Fe1": -0.57, "Fe2": -0.47, "Fe3": -0.58, "Si1": -0.21, "Si2": 0.49, "Si3": 0.14}, "mean_basin_volumes_Å3": {"Ti": 8.3, "Fe": 11.5, "Si": 11.2}}, "ground_state": {"method": "r²SCAN", "program": "our DFT code", "energy_above_hull_meV_per_atom": 7, "magnetic_order": "none"}, "run_times": {"this_property": ["Our DFT code, r²SCAN single point with Bader charges (12 atoms, 400 k-points): 43 s on 4 vCPUs (AMD EPYC)."]}}